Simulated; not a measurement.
{"material": "amorphous Si₆₉H₂₀N₁₁ at 2.355 g/cm³", "family": "covalent amorphous films", "design": {"base": "Si", "second": "N", "second_percent": 11, "third": "H", "third_percent": 20, "fourth": null, "fourth_percent": 0, "packing": 101}, "nominal_atomic_percent": {"H": 20.0, "N": 11.0, "Si": 69.0}, "method": "One cell of this glass, which learned potentials quenched from the melt and DFT then relaxed. One cell's values scatter about the glass's. Springs hindered gas molecules from forming while it was hot, and where there is Si they also hinder any O from bonding to C or H. The density is an input. So fast a quench leaves far more dangling bonds than a real film has, and the composition may really crystallise or unmix. VASP then calculated the cells in r²SCAN+rVV10 at one k-point, without spin. A cell counts as relaxed if no force is over 0.15 eV/Å. A learned potential proposes how the ions follow a strain or a field, and directions in which it slides are pinned. That can leave one cell's modulus a fifth too high. The moduli are Voigt's averages, an upper bound. Neighbours are counted within 0.4 Å of the sum of their covalent radii but not across four-membered rings, and their means are over the atoms other than hydrogen. The mean bond length averages each kind of bond's median, and leaves out bonds to hydrogen. The formation energy is from the elements' crystals and molecules, whose runs had their own cutoff and k-meshes, with no correction. The electrons' responses are plain r²SCAN's. The spectrum is of independent electrons on a finer mesh, with the empty bands raised by HSE06's shift. The index is at 633 nm, from ε∞ in a finite field, with that spectrum's dispersion. A defect's absorption can pull a cell's index below √ε∞.", "check_against_measurements": {"summary": "Against measurements on deposited films, at their measured densities, this method's mean error, and its root-mean-square error in a change, were: Young's modulus 15% high and 31% (9 cases, and 4 with no value); index 31% high and 76% (10 cases, and 7 with no value); dielectric constant κ 4% low and 23% (13 cases, and 1 with no value). Over amorphous materials of all sorts, they were 1% high and 2% for 50 bond lengths, and 1% high and 13% for 53 coordination numbers. The index did no better than predicting no change. No formation energy or thermal conductivity was compared.", "properties": {"Young's modulus": {"bar": "missed, with an error in a change of 31%, against a bar of 22% and 143% for predicting no change", "least_change_taken_as_resolved": "37%"}, "dielectric constant κ": {"bar": "missed, with an error in a change of 23%, against a bar of 15% and 40% for predicting no change", "least_change_taken_as_resolved": "27%"}, "mean bond length": {"bar": "missed, with an error in a change of 2.7% among films, against a bar of 2% and 22% for predicting no change", "least_change_taken_as_resolved": "4%"}, "mean coordination number": {"bar": "missed, with an error in a change of 13% (15% among films), against a bar of 10% and 69% for predicting no change", "least_change_taken_as_resolved": "17%"}}, "failed": {"refractive index": "an error in a change of 76%, against a bar of 3.5% and 18% for predicting no change"}}, "atoms_in_the_cell": {"H": 23, "N": 13, "Si": 80}, "density_g_per_cm3": 2.355, "youngs_modulus_gpa": 111.223, "mean_coordination": 3.86, "mean_bond_length_angstrom": 2.197, "formation_energy_ev_per_atom": -0.01, "pressure_gpa": 3.788, "static_dielectric_constant": 13.974, "refractive_index": 3.668, "bulk_modulus_gpa": 82.125, "shear_modulus_gpa": 43.642, "electronic_dielectric_constant": 11.411, "hse06_gap_between_levels_at_gamma_ev": 1.054, "failures": [], "structure_from_the_learned_potential": {"cubic_cell_side_angstrom": 12.002, "positions_angstrom": {"H": [[6.393, 1.526, 5.676], [8.886, 4.33, 4.075], [1.117, 1.407, 4.438], [2.41, 1.077, 0.491], [6.809, 12.001, 8.204], [10.569, 0.318, 0.142], [11.216, 1.663, 5.771], [0.519, 1.374, 11.646], [11.631, 11.465, 5.479], [1.291, 9.805, 5.497], [8.506, 0.409, 6.36], [6.804, 11.002, 6.617], [3.131, 2.137, 5.099], [4.758, 1.366, 5.877], [8.166, 2.616, 0.961], [3.412, 3.736, 0.566], [8.057, 2.368, 6.992], [1.645, 4.504, 1.404], [2.527, 4.76, 3.613], [3.574, 11.851, 11.095], [0.797, 5.999, 3.486], [8.885, 11.296, 8.225], [9.972, 0.174, 4.884]], "N": [[0.247, 1.1, 2.012], [2.553, 11.519, 2.53], [3.996, 10.969, 5.0], [4.79, 3.729, 4.103], [9.822, 2.047, 3.044], [0.149, 3.605, 3.34], [4.884, 0.957, 3.325], [10.158, 11.313, 2.449], [7.733, 0.228, 3.786], [2.645, 2.404, 2.663], [0.337, 10.518, 0.842], [1.589, 10.948, 7.828], [7.069, 2.751, 2.97]], "Si": [[5.644, 2.077, 11.293], [4.891, 3.812, 0.59], [0.684, 1.833, 5.778], [10.61, 5.788, 1.51], [11.521, 5.231, 3.569], [5.639, 10.107, 0.425], [9.815, 11.687, 9.336], [11.745, 6.894, 7.461], [11.385, 9.223, 0.007], [8.103, 11.933, 10.883], [8.61, 6.422, 6.351], [8.486, 6.748, 1.459], [4.12, 11.36, 3.326], [2.01, 7.315, 7.544], [0.625, 1.126, 10.201], [8.552, 2.913, 3.857], [4.621, 1.848, 9.244], [4.104, 0.124, 6.311], [3.961, 6.953, 0.492], [8.76, 8.602, 7.254], [2.375, 1.96, 9.056], [11.334, 11.822, 1.297], [9.078, 8.885, 0.645], [8.963, 6.348, 9.925], [10.853, 3.757, 0.318], [7.509, 10.363, 3.814], [2.891, 7.544, 4.149], [11.836, 10.017, 5.671], [6.458, 0.302, 0.556], [1.107, 10.967, 9.516], [5.589, 9.635, 2.646], [7.79, 5.479, 11.688], [5.608, 7.766, 8.509], [0.28, 4.625, 10.676], [9.473, 9.727, 2.731], [5.904, 4.03, 2.761], [5.282, 3.718, 7.826], [1.98, 1.028, 1.892], [3.642, 9.325, 5.487], [10.673, 6.507, 5.321], [7.26, 9.744, 5.99], [4.826, 5.647, 9.149], [10.972, 9.057, 7.573], [4.74, 7.394, 2.677], [7.504, 9.682, 11.073], [11.022, 8.522, 4.072], [1.044, 8.216, 2.88], [6.728, 6.207, 3.032], [11.186, 9.797, 9.751], [3.88, 2.291, 3.851], [1.997, 0.551, 7.226], [1.805, 10.098, 1.784], [7.55, 3.26, 8.107], [11.116, 3.811, 7.927], [6.508, 6.252, 5.332], [7.675, 2.094, 10.107], [5.512, 5.652, 11.35], [9.082, 4.957, 8.075], [3.462, 9.208, 0.34], [4.491, 9.769, 8.972], [11.29, 6.625, 9.828], [5.341, 11.823, 8.263], [8.663, 3.325, 11.767], [1.758, 3.871, 2.741], [4.773, 4.627, 5.621], [2.676, 5.846, 5.817], [11.305, 2.529, 2.283], [5.575, 8.191, 6.207], [0.913, 4.136, 6.382], [6.519, 1.117, 2.751], [2.557, 6.056, 9.361], [9.525, 0.428, 3.516], [1.507, 4.053, 8.721], [7.745, 8.198, 9.286], [0.311, 7.281, 0.817], [1.918, 6.111, 11.623], [10.89, 1.691, 8.852], [2.672, 9.575, 7.544], [7.824, 1.342, 5.451], [3.085, 10.534, 10.595]]}}, "structure_relaxed_by_dft": {"cubic_cell_side_angstrom": 12.002, "positions_angstrom": {"H": [[6.413, 1.475, 5.692], [8.857, 4.307, 4.206], [0.949, 1.433, 4.45], [2.446, 1.123, 0.463], [6.872, 11.914, 8.24], [10.561, 0.303, 0.111], [11.19, 1.56, 6.01], [0.651, 1.501, 11.606], [11.43, 11.439, 5.637], [1.279, 9.966, 5.467], [8.516, 0.375, 6.4], [6.675, 11.043, 6.508], [3.109, 2.147, 5.112], [4.766, 1.354, 5.848], [8.193, 2.601, 0.962], [3.411, 3.696, 0.572], [8.04, 2.361, 6.975], [1.684, 4.575, 1.472], [2.521, 4.75, 3.716], [3.633, 11.918, 11.048], [0.815, 5.997, 3.552], [8.836, 11.274, 8.26], [9.969, 0.2, 4.894]], "N": [[0.253, 1.125, 1.969], [2.551, 11.526, 2.494], [4.011, 10.961, 4.976], [4.79, 3.735, 4.093], [9.822, 2.064, 3.047], [0.141, 3.625, 3.361], [4.874, 0.962, 3.312], [10.202, 11.323, 2.466], [7.734, 0.208, 3.782], [2.621, 2.413, 2.687], [0.343, 10.517, 0.812], [1.59, 10.963, 7.849], [7.074, 2.744, 2.986]], "Si": [[5.738, 2.077, 11.276], [4.89, 3.784, 0.584], [0.644, 1.811, 5.842], [10.638, 5.818, 1.504], [11.523, 5.257, 3.571], [5.681, 10.146, 0.38], [9.885, 11.71, 9.251], [11.763, 6.834, 7.407], [11.383, 9.207, 11.99], [8.227, 11.981, 10.896], [8.54, 6.525, 6.249], [8.5, 6.758, 1.417], [4.112, 11.374, 3.303], [2.024, 7.29, 7.541], [0.566, 1.21, 10.167], [8.546, 2.897, 3.888], [4.626, 1.725, 9.293], [4.146, 0.106, 6.304], [4.013, 7.014, 0.458], [8.768, 8.671, 7.239], [2.408, 1.922, 9.038], [11.346, 11.83, 1.276], [9.093, 8.911, 0.639], [8.902, 6.282, 9.837], [10.902, 3.79, 0.324], [7.518, 10.345, 3.814], [2.896, 7.539, 4.141], [11.823, 10.024, 5.763], [6.523, 0.318, 0.558], [1.1, 11.042, 9.553], [5.608, 9.676, 2.599], [7.793, 5.465, 11.663], [5.671, 7.763, 8.521], [0.568, 4.533, 10.812], [9.506, 9.731, 2.741], [5.908, 4.027, 2.754], [5.158, 3.631, 7.809], [1.993, 1.051, 1.863], [3.63, 9.323, 5.495], [10.652, 6.504, 5.308], [7.214, 9.767, 5.993], [4.917, 5.63, 9.126], [10.997, 8.969, 7.643], [4.743, 7.433, 2.649], [7.555, 9.737, 11.037], [11.041, 8.542, 4.109], [1.048, 8.248, 2.9], [6.723, 6.219, 2.976], [11.198, 9.844, 9.746], [3.872, 2.296, 3.861], [2.054, 0.542, 7.193], [1.808, 10.092, 1.764], [7.398, 3.213, 8.057], [10.831, 3.855, 7.879], [6.457, 6.29, 5.271], [7.809, 2.137, 10.066], [5.523, 5.638, 11.352], [8.778, 4.981, 7.915], [3.497, 9.262, 0.316], [4.463, 9.737, 8.975], [11.113, 5.674, 9.38], [5.396, 11.764, 8.238], [8.702, 3.339, 11.788], [1.764, 3.897, 2.791], [4.748, 4.637, 5.625], [2.622, 5.802, 5.79], [11.305, 2.554, 2.287], [5.55, 8.191, 6.215], [0.859, 4.076, 6.598], [6.519, 1.111, 2.749], [2.686, 6.109, 9.36], [9.536, 0.44, 3.52], [1.729, 4.069, 8.801], [7.817, 8.244, 9.287], [0.352, 7.299, 0.846], [1.976, 6.224, 11.599], [10.601, 1.914, 9.173], [2.644, 9.57, 7.539], [7.843, 1.287, 5.463], [3.088, 10.601, 10.591]]}}, "run_times": ["melt and quenches on learned NEPs in LAMMPS, and an anneal on PET-MAD-S 1.6, 6 runs (116 atoms): 5,629 to 7,673 s each on 4 vCPUs (AMD EPYC).", "r²SCAN+rVV10 relaxation in VASP, 6 runs (116 atoms): 468 to 2,262 s each on 16 vCPUs (AMD EPYC, Intel Xeon).", "r²SCAN response to a field in VASP, 4 runs (116 atoms): 1,038 to 3,232 s each on 16 vCPUs (AMD EPYC, Intel Xeon).", "r²SCAN+rVV10 force constants in VASP, 4 runs (116 atoms): 594 to 1,148 s each on 16 vCPUs (AMD EPYC, Intel Xeon).", "r²SCAN+rVV10 elastic constants in VASP, 6 runs (116 atoms): 834 to 2,010 s each on 16 vCPUs (AMD EPYC, Intel Xeon).", "HSE06 levels in VASP, 4 runs (116 atoms): 101 to 311 s each on 16 vCPUs (AMD EPYC, Intel Xeon).", "r²SCAN optical spectrum in VASP, 4 runs (116 atoms): 474 to 820 s each on 16 vCPUs (AMD EPYC, Intel Xeon)."]}